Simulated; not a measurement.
{"what": "The least recoil energy that knocks S off a surface, as in sputtering and in the ion step of plasma atomic layer etching", "surface": "bare Cu(110), then modified (added S: 1 in the cell, or 1.4 per nm²)", "kick": "It's given to the S atom, along the outward normal.", "series": "Other records change the material, its ending, the modifier, its coverage, the kicked atoms or the angle.", "method": "Born–Oppenheimer molecular dynamics in plane-wave PAW DFT, with r²SCAN in VASP, a cutoff of 400 eV and no dipole correction. It has a shifted 2×2 mesh, Gaussian smearing of 0.2 eV, whose free energy it follows, and the PAW files Cu and S.", "search": "The kicked atoms are given one common velocity, and the rest start still, at 0 K. Velocity Verlet moves them on VASP's forces, with no thermostat and a time step that keeps each move under about 0.1 Å. As bonds stretch, the electrons are solved again from spin-polarised starts, and a lower state is taken. A trial near the threshold then goes back to about where that state became the lower. The energy that it still gains is added to the outward motion of the kicked atoms and their ligands. A trial ends once the leading atom has turned back, or has come clear, with whatever it carries, by 2.5 Å more than the covalent radii's sum and at least 4 Å, or by 0.8 Å less once it's over the whole slab and pulled by under 0.2 eV/Å. One that does neither in 1.6 ps or 700 steps, or that nears the slab's next image, counts as not leaving. One that is clear counts as leaving if it has energy to spare. That is its kinetic energy along the normal, less the binding that remains and the numerical drift of the total energy, of which a hot molecule, or one with atoms that weren't kicked, is charged only its rise's share. The binding comes from the slab and the fragment calculated apart, each neutral and as it stands. Kicks are tried until one that takes it off and one that doesn't lie within 6%. That assumes that a stronger kick never does less, which can fail where the atom runs into others or can take them with it. Where that seemed likely, a weaker kick was tried too.", "limits": "This is one site and one direction, and counts only the first flight. What leaves is taken to be neutral, and the electrons stay in their lowest state that was found. Their total spin is free to change, which a real flight may be too quick for, and would then cost more. There are no vibrations, which would spread the threshold, and no spin–orbit coupling, which would lower it for a heavy open-shell atom. It isn't the ion energy at which sputtering begins, since an ion passes on only part of its energy, and that has to be turned outwards.", "check_against_measurements": "Three thresholds in r²SCAN were checked against electron-beam damage. A threshold's largest part is the energy to free an atom, which was checked by 24 elements' cohesive energies, without zero-point or spin–orbit terms. In r²SCAN those are a mean of 0.36 eV (6%) off, and the differences between elements 0.51 eV (25%), of which 94% have the right sign. The three thresholds meet the marks that were set beforehand, but those differences miss theirs, of 20%, so a comparison between elemental solids is rough. Its bonds to other elements weren't checked.", "slab": "Cu₆₄S, over 72 Å². The slab was cut from the bulk crystal, with 8 atomic layers. The lowest 3 are held at the bulk's places. The modified layer is the lowest, in r²SCAN+rVV10 in our DFT code, of those that learned potentials proposed after 5,479 trial structures. A plasma leaves a layer that is less ordered, and often thicker. Its lattice is r²SCAN+rVV10's, from our DFT code. Its free atoms were relaxed in r²SCAN in VASP, to a largest force of 0.03 eV/Å.", "threshold_in_r²SCAN": {"eV": 5.48, "between_eV": [5.334, 5.627], "found": "as the middle of those two kicks, to within 2.7%", "the_S_leaves_just_above_it_as": "S", "ratio_to_the_frozen_removal_energy": 1.05}, "the_kicked_atoms": {"about": "In r²SCAN, before the kick. Bonds are judged by distance, up to 1.25 times the covalent radii's sum, but none is counted between a compound's cations, and only one for an H on a non-metal. Bader's charges scatter by about 0.1 e between like atoms.", "kicked_mass_Da": 32.1, "depth_of_the_S_under_the_highest_atom_Å": 0.0, "bonds_to_the_rest_Å": {"S–Cu": [2.35, 2.35, 2.35, 2.35, 2.38]}, "Bader_charges_e": {"the_kicked_S": -0.72, "mean_of_the_atoms_that_hold_it": {"Cu": 0.13}}}, "frozen_removal_energy": {"about": "The energy to take the kicked atoms far away with every atom frozen, theirs and the slab's, as single points on the r²SCAN structure. The slab and the free atoms are each neutral, and each the lowest that a few starting spins led to. The other methods start from r²SCAN's electronic states, and only rVV10 has long-range dispersion. Nothing relaxes, so it's more than a desorption energy.", "eV": {"r²SCAN": 5.23, "r²SCAN+rVV10": 5.42, "PBEsol": 5.65, "RPBE": 4.44}, "the_methods": "agree that it costs energy", "spread_eV": 1.21, "spread_%_of_r²SCAN's": 23.1, "moments_in_r²SCAN_μB": {"free S": 2, "the slab that is left": 0.02}}, "trials_in_r²SCAN": [{"kick_eV": 5.334, "outcome": "the S turned back", "after_fs": 196, "steps_calculated": 62, "highest_rise_Å": 2.88, "gained_by_changes_of_spin_state_eV": 0.01, "drift_of_the_total_energy_%_of_the_kick": -2.8}, {"kick_eV": 5.627, "outcome": "S leaves", "after_fs": 123, "steps_calculated": 45, "highest_rise_Å": 3.28, "kinetic_energy_along_the_normal_eV": 0.25, "binding_that_remains_eV": 0.2, "spare_eV": 0.13, "gained_by_changes_of_spin_state_eV": 0.02, "drift_of_the_total_energy_%_of_the_kick": -1.4}, {"kick_eV": 7.616, "outcome": "S leaves", "after_fs": 68, "steps_calculated": 37, "highest_rise_Å": 3.3, "kinetic_energy_along_the_normal_eV": 2.41, "binding_that_remains_eV": 0.18, "spare_eV": 2.24, "gained_by_changes_of_spin_state_eV": 0.01, "drift_of_the_total_energy_%_of_the_kick": -0.1}], "the_slowest_flight_that_left": {"about": "In r²SCAN, after the kick of 5.627 eV. The rise, the kinetic energy and the pull are along the normal, for the centre of mass of the kicked atoms with any ligands that hung on them, less any that have broken away. Their moment is that within the PAW spheres, which hold only part of it.", "columns": ["fs", "rise_Å", "kinetic_energy_eV", "the_cell's_potential_energy_eV", "pull_back_eV_per_Å", "moment_μB"], "rows": [[9.2, 0.52, 4.93, 0.69, 2.37, 0.0], [19.82, 1.06, 3.42, 2.15, 3.07, 0.0], [33.22, 1.58, 1.87, 3.62, 2.67, 0.0], [48.09, 2.02, 1.12, 4.3, 1.32, 0.72], [71.66, 2.54, 0.58, 4.86, 0.77, 0.88], [101.38, 3.01, 0.32, 5.11, 0.32, 0.95]], "hardest_pull_eV_per_Å": 3.1, "at_a_rise_of_Å": 1.14, "as_S_comes_clear": {"angle_from_the_normal_deg": 0, "kinetic_energy_of_its_sideways_motion_eV": 0.0, "kinetic_energy_of_the_slab_eV": 0.18, "largest_move_of_an_atom_of_the_slab_Å": 0.21}}, "least_energy_of_a_particle_that_could_give_the_kick": {"about": "By the kinematics of one elastic head-on collision, from the r²SCAN threshold. They hold only for one direct hit from behind the atom, as by an electron that has crossed a thin foil, and aren't thresholds for a plasma's ions.", "an_ion_eV": {"He": 13.9, "Ne": 5.78, "Ar": 5.55, "Kr": 6.85, "Xe": 8.69}, "an_electron_keV": 74.6}, "tests_of_the_method": {"The frozen removal energy in r²SCAN on a Γ-centred 3×5 mesh": {"eV": 5.1, "difference_eV": -0.12, "difference_%": -2.4}}, "structure": {"about": "In Å, with atoms counted from 0.", "cell": [[10.07, 0.0, 0.0], [0.0, 7.121, 0.0], [0.0, 0.0, 23.8]], "symbols": ["Cu", "Cu", "Cu", "Cu", "Cu", "Cu", "Cu", "Cu", "Cu", "Cu", "Cu", "Cu", "Cu", "Cu", "Cu", "Cu", "Cu", "Cu", "Cu", "Cu", "Cu", "Cu", "Cu", "Cu", "Cu", "Cu", "Cu", "Cu", "Cu", "Cu", "Cu", "Cu", "Cu", "Cu", "Cu", "Cu", "Cu", "Cu", "Cu", "Cu", "Cu", "Cu", "Cu", "Cu", "Cu", "Cu", "Cu", "Cu", "Cu", "Cu", "Cu", "Cu", "Cu", "Cu", "Cu", "Cu", "Cu", "Cu", "Cu", "Cu", "Cu", "Cu", "Cu", "Cu", "S"], "positions": [[1.259, 1.78, 2.0], [1.259, 5.34, 2.0], [3.776, 1.78, 2.0], [3.776, 5.34, 2.0], [6.294, 1.78, 2.0], [6.294, 5.34, 2.0], [8.811, 1.78, 2.0], [8.811, 5.34, 2.0], [2.518, 3.56, 3.259], [2.518, 0.0, 3.259], [5.035, 3.56, 3.259], [5.035, 0.0, 3.259], [7.552, 3.56, 3.259], [7.552, 0.0, 3.259], [0.0, 3.56, 3.259], [0.0, 0.0, 3.259], [3.776, 5.34, 4.518], [3.776, 1.78, 4.518], [6.294, 5.34, 4.518], [6.294, 1.78, 4.518], [8.811, 5.34, 4.518], [8.811, 1.78, 4.518], [1.259, 5.34, 4.518], [1.259, 1.78, 4.518], [5.036, -0.002, 5.799], [5.036, 3.563, 5.799], [7.552, -0.002, 5.799], [7.552, 3.563, 5.799], [0.003, 0.003, 5.805], [0.003, 3.557, 5.805], [2.514, 0.003, 5.805], [2.514, 3.557, 5.805], [6.294, 1.78, 7.07], [6.293, 5.34, 7.085], [8.804, 1.78, 7.077], [8.817, 5.34, 7.074], [1.259, 1.78, 7.11], [1.258, 5.34, 7.099], [3.783, 1.78, 7.077], [3.769, 5.34, 7.074], [7.562, 3.59, 8.35], [7.562, -0.03, 8.35], [-0.005, 3.575, 8.346], [-0.005, -0.015, 8.346], [2.522, 3.575, 8.346], [2.522, -0.015, 8.346], [5.024, 3.591, 8.35], [5.024, -0.031, 8.35], [8.763, 5.34, 9.758], [8.852, 1.78, 9.614], [1.258, 5.34, 9.686], [1.258, 1.78, 9.699], [3.822, 5.34, 9.759], [3.734, 1.78, 9.614], [6.293, 5.34, 9.733], [6.293, 1.78, 9.52], [0.004, -0.001, 10.817], [0.004, 3.561, 10.817], [2.511, -0.001, 10.817], [2.511, 3.561, 10.817], [5.018, 0.082, 10.898], [5.018, 3.478, 10.898], [7.567, 0.083, 10.898], [7.567, 3.478, 10.898], [6.291, 1.78, 11.902]], "held_atoms": [0, 1, 2, 3, 4, 5, 6, 7, 8, 9, 10, 11, 12, 13, 14, 15, 16, 17, 18, 19, 20, 21, 22, 23], "kicked_atoms": [64], "direction_of_the_kick": [0, 0, 1], "moves_of_over_0.2_Å_by_the_end_of_the_trial_at_5.627_eV": {"Cu 55": [0.0, 0.0, 0.21], "S 64": [-0.01, 0.0, 3.28]}}, "run_times": ["r²SCAN relaxation in VASP (65 atoms): 2,388 s on 32 vCPUs (AMD EPYC).", "single point in VASP (r²SCAN), 6 runs (64 to 65 atoms): 191 to 2,802 s each on 32 vCPUs (AMD EPYC, Intel Xeon).", "single points of a free atom or molecule in VASP, in several spin states (r²SCAN) (1 atoms): 117 s on 16 vCPUs (AMD EPYC).", "a leg of a r²SCAN trajectory in VASP, 9 runs (65 atoms): 2,263 to 8,138 s each on 32 vCPUs (AMD EPYC, Intel Xeon).", "single points in VASP (r²SCAN, r²SCAN+rVV10, PBEsol, RPBE), 2 runs (64 to 65 atoms): 412 to 561 s each on 32 vCPUs (AMD EPYC).", "single points of a free atom or molecule in VASP, in several spin states (r²SCAN, r²SCAN+rVV10, PBEsol, RPBE) (1 atoms): 101 s on 16 vCPUs (AMD EPYC).", "r²SCAN single point in VASP, with Bader's charges by critic2 (65 atoms): 301 s on 32 vCPUs (AMD EPYC)."]}